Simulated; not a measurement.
{"film": "amorphous Al₂SiO₅", "guest": "Ti", "charge": "+2", "method": "Plane-wave PAW DFT in our DFT code, at Γ, in fixed periodic cells with one added atom of the guest. Many starts were proposed by a learned potential, and r²SCAN found every structure here, with a cutoff of 330 eV, coarse grids and a held total spin. Energies are single points at those structures, with a free spin and the program's search for lower electronic states, in r²SCAN, r²SCAN+rVV10 and PBEsol at 570 eV, and in HSE06 and DD-PBE0 at 510 eV. (The cutoffs are smooth, and the program's warnings quote their upper ends, 10% higher.) Another method may prefer another site, spin or path than r²SCAN's. DD-PBE0 is PBE0 with 1/ε∞ of exact exchange, here 0.39. A full shell with a wide gap was tested for a magnetic state only in r²SCAN. There is no spin–orbit coupling, and no thermal or zero-point term. A cell's highest filled and lowest empty Kohn–Sham levels are given where they lie at the guest, shifted for its images, which can put them outside the gap.", "cells": "The film is modelled by 6 periodic cells, with no surface, which were chosen from 8 for a low energy, a wide gap and few dangling bonds. First the learned potential PET-MAD-S 1.6 quenched them from the melt at a median rate of about 70 K/ps, with springs to keep hot anions from pairing. r²SCAN, in an earlier build of our DFT code, then aged each by keeping whichever of over 100 local disturbances lowered it, and r²SCAN+rVV10 relaxed it to zero stress. This record uses 2 of them.", "check_against_measurements": "This film and charge haven't been checked. In the method's main check, which it missed, singly charged ions' barriers in SiO₂ and As₂Se₃ were about a quarter too low. Six looser comparisons were from 56% too low to 31% too high, and four disputed or doubtful measurements were missed by factors of 2 to 9.", "known_errors": "Cells' barriers scatter by a median 21% of their mean. A missed chain leaves a barrier too high, and a missed site too low. Searched twice as hard from another seed, 11 barriers under 2.8 eV moved by a mean of 7% (37% at worst). Higher ones are usually too high: 11 moved by a mean of 12% (39% at worst), mostly downwards. The RPA, at r²SCAN's structures, differed from 113 full shells' barriers by a mean of 4%, and VASP's r²SCAN from 14 barriers by 1%. In cells four times as large, 9 barriers at charge +1 moved by a mean of 1.4%, and 3 other saddles weren't found again. Real films have rarer and deeper traps, and other defects, than a few small cells do.", "film_alone": {"atoms_in_a_cell": {"Al": 28, "O": 70, "Si": 14}, "density_g_per_cm3": 2.85, "r²SCAN_permittivity_at_Γ_as_a_median_of_three_cells": {"static": 6.53, "optical": 2.55}, "gap_at_Γ_eV": {"r²SCAN": 4.64, "r²SCAN+rVV10": 4.55, "PBEsol": 3.92, "HSE06": 5.75, "DD-PBE0": 7.94}}, "definitions": "A cell's barrier is the highest top on the lowest chain of hops found that takes the guest from its lowest site to a site at least 10 Å away, and counts from the lowest site. The search, in r²SCAN, pulled the guest from the low sites in many directions, ran elastic bands between some of them, converged the saddles that mattered, and relaxed to both sides of each. The other methods were run only at the first site and r²SCAN's one or two highest tops, so they can miss their own highest. It's that atom's own barrier, with no field and no other defect. The charge is the whole cell's, and the barrier has no correction for its images. The film's strain energy is that of its atoms as they stand, with the guest taken away, over the untouched film. Its lasting change compares the last site with the first, each emptied and relaxed. Two of the film's atoms count as bonded up to 0.33 Å over their covalent radii's sum, unless both are Si, Ge, B or P and they share two or more N, O or C neighbours. A bond is listed as broken or made only if their distance also changes by over 0.5 Å, and a metal's contacts with metals, Si or Ge aren't listed.", "this_charge's_mean_energy_over_the_stablest_at_mid-gap_eV": {"r²SCAN": 0.0, "HSE06": 0.0}, "mean_barrier_eV": {"r²SCAN": 2.54, "r²SCAN+rVV10": 2.55, "PBEsol": 2.46, "HSE06": 2.56, "DD-PBE0": 2.7}, "methods_spread_percent_of_r²SCAN's": 9, "methods_agree_on_the_cells'_order": true, "rates": {"about": "log₁₀ of the rate a second of such a move, from each method's mean barrier, with an assumed prefactor of 10¹³ a second, no field, and the film and the charge unchanged. An error of 0.2 eV is 1.5 powers of ten at 400 °C.", "100 °C": {"r²SCAN": -21.3, "r²SCAN+rVV10": -21.4, "PBEsol": -20.2, "HSE06": -21.6, "DD-PBE0": -23.5, "r²SCAN's_slowest_and_fastest_cells": [-21.4, -21.2]}, "400 °C": {"r²SCAN": -6.0, "r²SCAN+rVV10": -6.1, "PBEsol": -5.4, "HSE06": -6.2, "DD-PBE0": -7.2, "r²SCAN's_slowest_and_fastest_cells": [-6.1, -6.0]}}, "by_cell": {"cell 1": {"search": "6 paths that a learned potential proposed, 320 pulls and 12 bands met 114 sites and 30 converged saddles, in 10,796 force calls, of which the last 3,887 gained little or nothing.", "barrier_eV": {"r²SCAN": 2.54, "r²SCAN+rVV10": 2.56, "PBEsol": 2.47, "HSE06": 2.52, "DD-PBE0": 2.56}, "r²SCAN": {"lowest_site": {"film's_bonds_changed": {"broken": {"Al–O": 2}, "made": {"Al–O": 2, "Si–O": 1}}, "neighbours_Å": "O 2.03, O 2.10, O 2.29, O 2.35, O 2.56", "guest's_Bader_charge_e": 1.58, "cell's_moment_μB": 2.0, "guest's_Hirshfeld_moment_μB": 1.71, "highest_filled_level": {"over_the_film's_valence_edge_eV": 2.08, "share_on_the_guest": 0.81}, "lowest_empty_level": {"over_the_film's_valence_edge_eV": 3.48, "share_on_the_guest": 0.84}, "film's_strain_energy_eV": 2.22, "atoms_within_3.6_Å_of_the_guest_xyz": "O 1.82 -0.23 0.89; O -0.43 1.75 1.07; O 0.10 1.82 -1.38; O 0.62 -2.11 -0.82; O 0.20 -1.79 1.83; Al 1.87 -2.21 0.75; Al 0.42 2.97 -0.01; O -3.13 -0.08 -0.40; O -2.33 -0.85 1.99; Si -1.39 -2.20 1.84; Si -0.55 1.45 -2.83; Si -0.41 1.80 2.74; Al 1.56 -0.57 2.89; O -1.88 0.49 -2.71; Al -1.08 -2.99 -1.07; O 2.21 2.55 0.30; Al 2.99 1.13 1.17; O 0.33 0.56 3.35; O 0.37 0.17 -3.43; O -1.77 -2.94 0.48; O -1.99 -1.94 -2.20"}, "highest_top": {"distance_from_the_lowest_site_Å": 5.1, "film's_bonds_changed_since_then": {"broken": {"Al–O": 4, "Si–O": 1}, "made": {"Al–O": 2}}, "neighbours_Å": "O 1.94, O 2.06, O 2.19, O 2.33, O 2.53", "guest's_Bader_charge_e": 1.52, "cell's_moment_μB": 2.0, "guest's_Hirshfeld_moment_μB": 1.65, "highest_filled_level": {"over_the_film's_valence_edge_eV": 2.1, "share_on_the_guest": 0.82}, "film's_strain_energy_eV": 3.1, "atoms_within_3.6_Å_of_the_guest_xyz": "O 1.70 -0.45 0.82; O -1.43 -0.75 -1.29; O -1.45 -0.99 1.31; O -0.53 1.65 -1.55; Si -0.74 0.28 -2.37; O 0.09 0.81 2.39; Al 1.80 1.03 1.73; Si -0.53 -0.71 2.63; Al -2.66 -0.82 -0.03; O 0.77 -0.27 -2.70; O 2.36 2.28 0.58; O 3.11 -0.07 -1.38; Al 3.25 -1.16 0.12; O 0.54 -1.88 2.95"}, "hops": [{"top_eV": 2.29, "neighbours_at_the_top_Å": "O 2.14, O 2.28, O 2.29, O 2.33, O 2.43, O 2.46, O 2.67, O 2.78", "next_site_eV": 0.71, "neighbours_there_Å": "O 2.11, O 2.21, O 2.26, O 2.32, O 2.32, O 2.33", "guest_moves_Å": 2.8, "film's_largest_move_Å": 1.7, "lesser_sites_passed": 3}, {"top_eV": 1.57, "neighbours_at_the_top_Å": "O 2.04, O 2.05, O 2.11, O 2.21, O 2.48, O 2.83", "next_site_eV": 0.45, "neighbours_there_Å": "O 2.01, O 2.18, O 2.19, O 2.25, O 2.34, O 2.39", "guest_moves_Å": 3.1, "film's_largest_move_Å": 0.7, "lesser_sites_passed": 3}, {"top_eV": 0.88, "neighbours_at_the_top_Å": "O 1.92, O 2.12, O 2.15, O 2.32, O 2.47, O 2.64, O 2.84", "next_site_eV": 0.41, "neighbours_there_Å": "O 2.01, O 2.11, O 2.13, O 2.35, O 2.42, O 2.57", "guest_moves_Å": 0.6, "film's_largest_move_Å": 1.0, "lesser_sites_passed": 1}, {"top_eV": 2.54, "neighbours_at_the_top_Å": "O 1.94, O 2.06, O 2.19, O 2.33, O 2.53", "next_site_eV": 1.34, "neighbours_there_Å": "O 2.18, O 2.18, O 2.21, O 2.22, O 2.25, O 2.25, O 2.76", "guest_moves_Å": 3.0, "film's_largest_move_Å": 0.7}, {"top_eV": 1.64, "neighbours_at_the_top_Å": "O 2.16, O 2.16, O 2.23, O 2.23, O 2.29, O 2.58, O 2.82", "next_site_eV": 0.65, "neighbours_there_Å": "O 2.18, O 2.26, O 2.33, O 2.36, O 2.43, O 2.82", "guest_moves_Å": 3.9, "film's_largest_move_Å": 0.9, "lesser_sites_passed": 2}, {"top_eV": 2.23, "neighbours_at_the_top_Å": "O 2.02, O 2.11, O 2.30, O 2.31, O 2.70", "next_site_eV": 1.58, "neighbours_there_Å": "O 2.09, O 2.21, O 2.24, O 2.24, O 2.29, O 2.41", "guest_moves_Å": 4.3, "film's_largest_move_Å": 0.6}], "film's_bonds_changed_at_the_end": {"broken": {"Al–O": 4, "Si–O": 1}, "made": {"Al–O": 2}}, "lasting_change_in_the_film_eV": 0.0}}, "cell 2": {"search": "6 paths that a learned potential proposed, 269 pulls (4 of them drawing together atoms of the film that had lost a bond) and 7 bands met 98 sites and 20 converged saddles, in 7,299 force calls, of which the last 3,697 gained little or nothing.", "barrier_eV": {"r²SCAN": 2.53, "r²SCAN+rVV10": 2.54, "PBEsol": 2.46, "HSE06": 2.6, "DD-PBE0": 2.85}, "r²SCAN": {"lowest_site": {"film's_bonds_changed": {"broken": {"Al–O": 4, "Si–O": 1}, "made": {"Al–O": 2, "Si–O": 1}}, "neighbours_Å": "O 2.10, O 2.18, O 2.21, O 2.22, O 2.30, O 2.49", "guest's_Bader_charge_e": 1.6, "cell's_moment_μB": 2.0, "guest's_Hirshfeld_moment_μB": 1.69, "highest_filled_level": {"over_the_film's_valence_edge_eV": 2.06, "share_on_the_guest": 0.84}, "film's_strain_energy_eV": 1.79, "atoms_within_3.6_Å_of_the_guest_xyz": "O -0.32 2.07 -0.18; O -0.59 -1.18 -1.74; O -0.75 0.89 1.87; O 1.27 -1.81 0.22; O 1.49 0.18 -1.73; O -1.78 -1.66 0.53; Si -2.05 -1.63 -1.08; Si -0.67 2.46 1.38; Si 0.72 -0.90 -2.67; Al 2.77 -1.08 0.78; O -0.15 -1.32 3.07; Si -1.10 -0.05 3.18; O 3.33 0.44 0.11; Si 0.78 -3.35 0.11; O -3.02 -0.52 -1.61; Al -0.68 3.14 -1.52"}, "highest_top": {"distance_from_the_lowest_site_Å": 7.4, "film's_bonds_changed_since_then": {"broken": {"Al–O": 2, "Si–O": 1}, "made": {"Al–O": 3, "Si–O": 1}}, "neighbours_Å": "O 2.02, O 2.11, O 2.13, O 2.31, O 2.41", "guest's_Bader_charge_e": 1.59, "cell's_moment_μB": 2.0, "guest's_Hirshfeld_moment_μB": 1.69, "highest_filled_level": {"over_the_film's_valence_edge_eV": 1.43, "share_on_the_guest": 0.82}, "lowest_empty_level": {"over_the_film's_valence_edge_eV": 2.72, "share_on_the_guest": 0.8}, "film's_strain_energy_eV": 2.37, "atoms_within_3.6_Å_of_the_guest_xyz": "O -1.41 0.85 -1.18; O -1.45 -0.85 1.27; O 1.12 -1.08 1.45; O 1.09 1.50 1.38; O 0.85 0.20 -2.25; Si -0.27 1.44 -2.17; Si -0.32 -1.95 1.81; Si 1.83 0.26 2.13; O 0.62 2.55 -1.49; O 3.06 0.57 -0.38; O -0.46 -1.95 -2.60; O -0.41 -3.22 0.77; Al 2.69 0.27 -2.03; Al -3.08 -0.15 1.72; Al -3.14 1.07 -1.33"}, "hops": [{"top_eV": 1.47, "neighbours_at_the_top_Å": "O 2.00, O 2.12, O 2.26, O 2.45, O 2.58", "next_site_eV": 1.19, "neighbours_there_Å": "O 2.07, O 2.10, O 2.10, O 2.27, O 2.65", "guest_moves_Å": 2.0, "film's_largest_move_Å": 0.4}, {"top_eV": 1.36, "neighbours_at_the_top_Å": "O 2.09, O 2.12, O 2.15, O 2.23, O 2.83, O 2.83", "next_site_eV": 0.69, "neighbours_there_Å": "O 2.13, O 2.27, O 2.27, O 2.30, O 2.41", "guest_moves_Å": 2.5, "film's_largest_move_Å": 0.7, "lesser_sites_passed": 1}, {"top_eV": 1.73, "neighbours_at_the_top_Å": "O 2.27, O 2.31, O 2.32, O 2.34, O 2.51, O 2.57", "next_site_eV": 1.3, "neighbours_there_Å": "O 2.15, O 2.17, O 2.18, O 2.19, O 2.25", "guest_moves_Å": 1.9, "film's_largest_move_Å": 1.1, "lesser_sites_passed": 3}, {"top_eV": 1.71, "neighbours_at_the_top_Å": "O 1.97, O 2.11, O 2.13, O 2.16", "next_site_eV": 0.87, "neighbours_there_Å": "O 2.25, O 2.28, O 2.30, O 2.35, O 2.46, O 2.50, O 2.59", "guest_moves_Å": 3.3, "film's_largest_move_Å": 0.5, "lesser_sites_passed": 3}, {"top_eV": 2.53, "neighbours_at_the_top_Å": "O 2.02, O 2.11, O 2.13, O 2.31, O 2.41", "next_site_eV": 1.7, "neighbours_there_Å": "O 2.05, O 2.10, O 2.11, O 2.27, O 2.35", "guest_moves_Å": 3.6, "film's_largest_move_Å": 0.5, "lesser_sites_passed": 1}, {"top_eV": 2.51, "neighbours_at_the_top_Å": "O 2.15, O 2.28, O 2.39, O 2.43, O 2.68, O 2.81, O 2.84", "next_site_eV": 2.01, "neighbours_there_Å": "O 2.16, O 2.23, O 2.30, O 2.31, O 2.36", "guest_moves_Å": 2.5, "film's_largest_move_Å": 0.8, "lesser_sites_passed": 1}], "film's_bonds_changed_at_the_end": {"broken": {"Al–O": 3, "Si–O": 1}, "made": {"Al–O": 5, "Si–O": 1}}, "lasting_change_in_the_film_eV": 0.0}}}, "run_times": ["further relaxations at one charge, in r²SCAN at the searches' cutoff, in our DFT code, 2 runs (113 atoms): 122 to 153 s each on one H100.", "a stretch of the search for hops, in r²SCAN at the searches' cutoff, in our DFT code, 4 runs (113 atoms): 819 to 2,072 s each on one H100.", "searches for saddles and their ends with a learned potential, and not DFT, 4 runs (113 atoms): 149 to 376 s each on one shared H100.", "saddles from proposed paths, in r²SCAN at the searches' cutoff, in our DFT code, 2 runs (113 atoms): 152 to 245 s each on one H100.", "bands that could complete a lower chain, in r²SCAN at the searches' cutoff, in our DFT code (113 atoms): 75 s on one H100.", "single points in r²SCAN, with the search for lower states, in our DFT code, 7 runs (112 to 113 atoms): 46 to 922 s each on 8 vCPUs (AMD EPYC 9755).", "single points in r²SCAN, then r²SCAN+rVV10, then PBEsol, with the search for lower states, in our DFT code, 5 runs (113 atoms): 173 to 284 s each on 8 vCPUs (AMD EPYC 9755).", "single points in HSE06, then DD-PBE0, with the search for lower states, in our DFT code, 5 runs (113 atoms): 33 to 39 s each on one H100.", "relaxations of the film with the guest taken out, in r²SCAN at the searches' cutoff, in our DFT code, 2 runs (112 atoms): 173 to 234 s each on 4 vCPUs (AMD EPYC 9755)."]}